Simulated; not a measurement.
{"series": "Si on Ti in anatase TiO₂", "what_changes": "the dopant's concentration, and with it the shape of its ordered array", "about": "These values are gathered from the members' own records, and the series may have further members that aren't given here. A pair of members is compared in the methods that have both. The methods disagree on it if two put it in opposite orders, each by more than any stated margin, and it's otherwise too close to tell if one is within that margin. Signs are counted likewise. A percentage is null where the mean size is within the margin. Agreement between methods doesn't show that they're right.", "quantities": [{"quantity": "free electrons for each dopant, with holes negative", "methods_and_checks": ["Plane-wave PAW calculations in VASP 6.6.1 (our patched build) of ordered supercells with the undoped lattice, on r²SCAN's structures (with rVV10 in a layered host), with no spin–orbit coupling. Our own script unfolds their bands onto the host's."], "members": [{"member": "1.56% of the Ti sites (4.6×10²⁰ cm⁻³)", "note": "In r²SCAN, TASK and LAK other states lie between the host's edges, so the cell's own gap is narrower.", "r²SCAN": 0.0, "TASK": 0.0, "LAK": 0.0}, {"member": "3.12% of the Ti sites (9.1×10²⁰ cm⁻³)", "note": "In r²SCAN, TASK and LAK other states lie between the host's edges, so the cell's own gap is narrower.", "r²SCAN": 0.0, "TASK": 0.0, "LAK": 0.0}, {"member": "6.25% of the Ti sites (1.8×10²¹ cm⁻³)", "note": "In HSE06, r²SCAN, TASK and LAK other states lie between the host's edges, so the cell's own gap is narrower.", "HSE06": 0.0, "r²SCAN": 0.0, "TASK": 0.0, "LAK": 0.0}], "agreement": {"margin": 0.15, "all methods": {"on_each_member's_sign": {"agree": 0, "disagree": 0, "too_close_to_tell": 3}, "on_each_pair's_order": {"agree": 0, "disagree": 0, "too_close_to_tell": 3}}, "TASK against r²SCAN": {"on_each_member's_sign": {"agree": 0, "disagree": 0, "too_close_to_tell": 3}, "on_each_pair's_order": {"agree": 0, "disagree": 0, "too_close_to_tell": 3}, "mean_difference": 0.0, "mean_absolute_difference_as_percent_of_the_mean_size": null, "mean_absolute_difference_in_changes_between_members_as_percent_of_their_mean_size": null}, "LAK against r²SCAN": {"on_each_member's_sign": {"agree": 0, "disagree": 0, "too_close_to_tell": 3}, "on_each_pair's_order": {"agree": 0, "disagree": 0, "too_close_to_tell": 3}, "mean_difference": 0.0, "mean_absolute_difference_as_percent_of_the_mean_size": null, "mean_absolute_difference_in_changes_between_members_as_percent_of_their_mean_size": null}}}, {"quantity": "the gap between the cell's own filled and empty bands, at the undoped lattice, in eV", "methods_and_checks": ["Plane-wave PAW calculations in VASP 6.6.1 (our patched build) of ordered supercells with the undoped lattice, on r²SCAN's structures (with rVV10 in a layered host), with no spin–orbit coupling. Our own script unfolds their bands onto the host's. It's over the k-points that were run, and counts the dopant's own bands. It's negative where they overlap, and isn't given where the carriers are clearly free or a band is partly filled."], "members": [{"member": "1.56% of the Ti sites (4.6×10²⁰ cm⁻³)", "note": "In r²SCAN, TASK and LAK other states lie between the host's edges, so the cell's own gap is narrower.", "r²SCAN": 2.506, "TASK": 2.933, "LAK": 2.69}, {"member": "3.12% of the Ti sites (9.1×10²⁰ cm⁻³)", "note": "In r²SCAN, TASK and LAK other states lie between the host's edges, so the cell's own gap is narrower.", "r²SCAN": 2.466, "TASK": 2.891, "LAK": 2.65}, {"member": "6.25% of the Ti sites (1.8×10²¹ cm⁻³)", "note": "In HSE06, r²SCAN, TASK and LAK other states lie between the host's edges, so the cell's own gap is narrower.", "HSE06": 3.451, "r²SCAN": 2.384, "TASK": 2.816, "LAK": 2.565}], "agreement": {"margin": 0.01, "all methods": {"on_each_member's_sign": {"agree": 3, "disagree": 0}, "on_each_pair's_order": {"agree": 3, "disagree": 0}}, "TASK against r²SCAN": {"on_each_member's_sign": {"agree": 3, "disagree": 0}, "on_each_pair's_order": {"agree": 3, "disagree": 0}, "mean_difference": 0.428, "mean_absolute_difference_as_percent_of_the_mean_size": 17.5, "mean_absolute_difference_in_changes_between_members_as_percent_of_their_mean_size": 5.7}, "LAK against r²SCAN": {"on_each_member's_sign": {"agree": 3, "disagree": 0}, "on_each_pair's_order": {"agree": 3, "disagree": 0}, "mean_difference": 0.183, "mean_absolute_difference_as_percent_of_the_mean_size": 7.5, "mean_absolute_difference_in_changes_between_members_as_percent_of_their_mean_size": 2.5}}}, {"quantity": "the change in the gap between the host's band edges, at the undoped lattice, in eV", "methods_and_checks": ["Plane-wave PAW calculations in VASP 6.6.1 (our patched build) of ordered supercells with the undoped lattice, on r²SCAN's structures (with rVV10 in a layered host), with no spin–orbit coupling. Our own script unfolds their bands onto the host's. None of these functionals has the carriers' dynamical screening, which narrows a real doped crystal's gap, and only the hybrid has part of their exchange. The gap's narrowing by carriers missed our check: for Si in β-Ga₂O₃ and Zn in GaAs, HSE06 gave only about 12% of that inferred from measurements, and the meta-GGAs about 5%. For 11 isovalent dopants in tetrahedral hosts and In₂O₃, HSE06's change of gap, with the lattice free, always had the measured sign, and a median error of 0.02 eV, or 18% (15 to 34% in the meta-GGAs). It missed our check on the differences between one host's dopants. The array's shape matters. For 147 dopants in two shapes of cell, scaled to one concentration, r²SCAN's change of gap differed by a median of 0.012 eV (28% of it), and for one in ten by over 0.04 eV, or more than its own size. The edges are the host's own, at 0.86 of the way from Γ to X and at Γ, and each is the mean of any states that the dopant splits, at one k-point of the cell. Its own states, a split-off one or another valley may lie further into the gap."], "members": [{"member": "1.56% of the Ti sites (4.6×10²⁰ cm⁻³)", "note": "In r²SCAN, TASK and LAK other states lie between the host's edges, so the cell's own gap is narrower.", "r²SCAN": 0.008, "TASK": 0.008, "LAK": 0.006}, {"member": "3.12% of the Ti sites (9.1×10²⁰ cm⁻³)", "note": "In r²SCAN, TASK and LAK other states lie between the host's edges, so the cell's own gap is narrower.", "r²SCAN": 0.017, "TASK": 0.02, "LAK": 0.011}, {"member": "6.25% of the Ti sites (1.8×10²¹ cm⁻³)", "note": "In HSE06, r²SCAN, TASK and LAK other states lie between the host's edges, so the cell's own gap is narrower.", "HSE06": 0.017, "r²SCAN": 0.007, "TASK": 0.008, "LAK": 0.003}], "agreement": {"margin": 0.01, "all methods": {"on_each_member's_sign": {"agree": 1, "disagree": 0, "too_close_to_tell": 2}, "on_each_pair's_order": {"agree": 0, "disagree": 0, "too_close_to_tell": 3}}, "TASK against r²SCAN": {"on_each_member's_sign": {"agree": 1, "disagree": 0, "too_close_to_tell": 2}, "on_each_pair's_order": {"agree": 0, "disagree": 0, "too_close_to_tell": 3}, "mean_difference": 0.00133, "mean_absolute_difference_as_percent_of_the_mean_size": 12.5, "mean_absolute_difference_in_changes_between_members_as_percent_of_their_mean_size": null}, "LAK against r²SCAN": {"on_each_member's_sign": {"agree": 1, "disagree": 0, "too_close_to_tell": 2}, "on_each_pair's_order": {"agree": 0, "disagree": 0, "too_close_to_tell": 3}, "mean_difference": -0.004, "mean_absolute_difference_as_percent_of_the_mean_size": 37.5, "mean_absolute_difference_in_changes_between_members_as_percent_of_their_mean_size": null}}}, {"quantity": "the change in the gap once the lattice is free, in eV", "methods_and_checks": ["Plane-wave PAW calculations in VASP 6.6.1 (our patched build) of ordered supercells with the undoped lattice, on r²SCAN's structures (with rVV10 in a layered host), with no spin–orbit coupling. Our own script unfolds their bands onto the host's. None of these functionals has the carriers' dynamical screening, which narrows a real doped crystal's gap, and only the hybrid has part of their exchange. The gap's narrowing by carriers missed our check: for Si in β-Ga₂O₃ and Zn in GaAs, HSE06 gave only about 12% of that inferred from measurements, and the meta-GGAs about 5%. For 11 isovalent dopants in tetrahedral hosts and In₂O₃, HSE06's change of gap, with the lattice free, always had the measured sign, and a median error of 0.02 eV, or 18% (15 to 34% in the meta-GGAs). It missed our check on the differences between one host's dopants. The array's shape matters. For 147 dopants in two shapes of cell, scaled to one concentration, r²SCAN's change of gap differed by a median of 0.012 eV (28% of it), and for one in ten by over 0.04 eV, or more than its own size. The edges are the host's own, at 0.86 of the way from Γ to X and at Γ, and each is the mean of any states that the dopant splits, at one k-point of the cell. Its own states, a split-off one or another valley may lie further into the gap. To that is added the undoped host's change of gap, in r²SCAN, under the strain that would free the doped cell."], "members": [{"member": "1.56% of the Ti sites (4.6×10²⁰ cm⁻³)", "note": "In r²SCAN, TASK and LAK other states lie between the host's edges, so the cell's own gap is narrower.", "r²SCAN": 0.013, "TASK": 0.014, "LAK": 0.011}, {"member": "3.12% of the Ti sites (9.1×10²⁰ cm⁻³)", "note": "In r²SCAN, TASK and LAK other states lie between the host's edges, so the cell's own gap is narrower.", "r²SCAN": 0.026, "TASK": 0.029, "LAK": 0.02}, {"member": "6.25% of the Ti sites (1.8×10²¹ cm⁻³)", "note": "In HSE06, r²SCAN, TASK and LAK other states lie between the host's edges, so the cell's own gap is narrower.", "HSE06": 0.038, "r²SCAN": 0.028, "TASK": 0.028, "LAK": 0.023}], "agreement": {"margin": 0.01, "all methods": {"on_each_member's_sign": {"agree": 3, "disagree": 0}, "on_each_pair's_order": {"agree": 1, "disagree": 0, "too_close_to_tell": 2}}, "TASK against r²SCAN": {"on_each_member's_sign": {"agree": 3, "disagree": 0}, "on_each_pair's_order": {"agree": 2, "disagree": 0, "too_close_to_tell": 1}, "mean_difference": 0.00133, "mean_absolute_difference_as_percent_of_the_mean_size": 6.0, "mean_absolute_difference_in_changes_between_members_as_percent_of_their_mean_size": null}, "LAK against r²SCAN": {"on_each_member's_sign": {"agree": 3, "disagree": 0}, "on_each_pair's_order": {"agree": 1, "disagree": 0, "too_close_to_tell": 2}, "mean_difference": -0.00433, "mean_absolute_difference_as_percent_of_the_mean_size": 19.4, "mean_absolute_difference_in_changes_between_members_as_percent_of_their_mean_size": null}}}, {"quantity": "the lattice's mean linear strain over the dopants' density, in Å³", "methods_and_checks": ["r²SCAN in VASP 6.6.1 (our patched build): the stress of an ordered supercell, relaxed at the undoped lattice, over the host's stiffness. Against measured lattices, for 17 dopants in Si, Ge, diamond, GaAs, GaSb and two oxides, the median error in the strain over the dopants' density was 0.25 Å³, or 9%, with every sign right, which passed our check. In those oxides, Nb's in SrTiO₃ was 1% too large, and Sn's in In₂O₃ 37% too small. It has no layered host."], "members": [{"member": "1.56% of the Ti sites (4.6×10²⁰ cm⁻³)", "note": "In r²SCAN, TASK and LAK other states lie between the host's edges, so the cell's own gap is narrower.", "r²SCAN": -2.88}, {"member": "3.12% of the Ti sites (9.1×10²⁰ cm⁻³)", "note": "In r²SCAN, TASK and LAK other states lie between the host's edges, so the cell's own gap is narrower.", "r²SCAN": -2.89}, {"member": "6.25% of the Ti sites (1.8×10²¹ cm⁻³)", "note": "In HSE06, r²SCAN, TASK and LAK other states lie between the host's edges, so the cell's own gap is narrower.", "r²SCAN": -2.79}]}]}